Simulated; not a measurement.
{"formula": "MnV2TeO7", "space_group": "P-1", "property": "Bader charges", "method": {"name": "r²SCAN+U (U = 1.7 eV on Mn and 1 eV on V), with Bader's analysis of the density", "program": "our DFT code", "known_error": "In our tests on over 100 crystals, our DFT code's and VASP's mean charges of an element differed by 0.01 e in the median, and by about 0.3 e at most, in perchlorates, where our DFT code's match a calculation with all the electrons."}, "notes": ["Sites are numbered by element in the order of the structure's list, and are given only where an element's atoms differ by 0.05 e or more.", "A Bader charge is not an oxidation state: in a salt it's usually smaller, and in an alloy it also counts how the atoms share the space.", "Our own script averages the atoms' charges, and gives any maximum of the density on a bond between two like atoms of a non-metal or metalloid to those atoms.", "The values leave out spin–orbit coupling.", "The remaining notes are on the crystal's structure and ground state.", "In our tests on oxides, the gap in r²SCAN with a U missed measured ones by 0.5 eV on average, and was about as often too wide as too narrow.", "r²SCAN+U can choose the wrong magnetic order, or give one to a crystal that really has none."], "values": {"mean_charges_e": {"Mn": 1.64, "V": 2.15, "Te": 2.38, "O": -1.19}, "charges_of_unlike_sites_e": {"O1": -1.03, "O2": -1.25, "O3": -1.21, "O4": -1.1, "O5": -1.26, "O6": -1.24, "O7": -1.23}, "mean_basin_volumes_Å3": {"Mn": 10.0, "V": 7.6, "Te": 19.3, "O": 14.3}}, "structure": {"cell": {"a": 6.71, "b": 6.906, "c": 7.843, "alpha": 94.22, "beta": 113.66, "gamma": 114.83}, "sites": [["Mn", "2i", 0.0573, 0.4322, 0.3213], ["V", "2i", 0.0081, 0.0671, 0.8268], ["V", "2i", 0.4737, 0.6129, 0.8306], ["Te", "2i", 0.4452, 0.8088, 0.2143], ["O", "2i", 0.0529, 0.1317, 0.3474], ["O", "2i", 0.1542, 0.7568, 0.2463], ["O", "2i", 0.2345, 0.0911, 0.0852], ["O", "2i", 0.2509, 0.595, 0.6173], ["O", "2i", 0.2888, 0.7251, 0.9417], ["O", "2i", 0.3224, 0.3181, 0.8667], ["O", "2i", 0.3538, 0.5147, 0.2457]], "relaxed_in": "r²SCAN+U (U = 1.7 eV on Mn and 1 eV on V)", "starting_structure": "a measured one from the Crystallography Open Database"}, "ground_state": {"method": "r²SCAN+U", "program": "our DFT code", "energy_above_hull_meV_per_atom": 0, "magnetic_order": "ferromagnetic"}, "run_times": {"this_property": ["Our DFT code, r²SCAN+U single point with Bader charges (22 atoms, 192 k-points, spin-polarised): 88 s on 16 vCPUs (AMD EPYC)."]}}